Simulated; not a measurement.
{"formula": "InTeBr", "space_group": "P2_1/c", "property": "relaxed structure and formation energy", "method": {"name": "r²SCAN+rVV10", "program": "dft", "known_error": "On layered crystals in our tests, it missed measured formation enthalpies by 0.08 eV per atom and volumes by 1.9% on average. Its competing phases and elements may have used any of our builds. Put on one zero, their energies agreed within 0.13 meV per atom in nine of ten, but about one magnetic run in fifty ended in another state."}, "notes": ["A learned potential took the relaxation's first steps, and DFT finished it. No distortion of lower symmetry was looked for, except any that an order of spins or orbitals brings, so the crystal may be unstable against one.", "The values with spin–orbit coupling rest on a further run, with no atom moved. All the others leave it out.", "The hull is built from a list of measured and predicted phases of these elements, in the same method. Most of those were relaxed by a learned potential and then loosely by DFT, which in a few left the potential's cell as it was.", "The formation energy is relative to fcc In, trigonal Te and solid Br₂.", "The gap in r²SCAN+rVV10 is typically 20 to 30% too narrow, by our tests.", "With spin–orbit coupling a gap in r²SCAN+rVV10 is usually too narrow, so it needn't be nearer the real one than the gap without."], "structure": {"cell": {"a": 7.361, "b": 7.608, "c": 8.395, "beta": 117.54}, "sites": [["In", "4e", 0.0223, 0.2001, 0.382], ["Te", "4e", 0.2208, 0.6294, 0.9419], ["Br", "4e", 0.3168, 0.0994, 0.0828]], "relaxed_in": "r²SCAN+rVV10", "before_relaxation": {"source": "a measured one from the Crystallography Open Database", "space_group": "P2_1/c", "cell": {"a": 7.35, "b": 7.577, "c": 8.343, "beta": 117.61}, "sites": [["In", "4e", 0.0244, 0.1994, 0.3819], ["Te", "4e", 0.2172, 0.6308, 0.9414], ["Br", "4e", 0.3167, 0.1026, 0.0837]]}}, "values": {"formation_energy_eV_per_atom": -0.687, "energy_above_hull_meV_per_atom": 0, "cohesive_energy_eV_per_atom": 2.9, "band_gap_eV": 2.08, "gap_is_direct": true, "least_direct_gap_eV": 2.08, "density_g_per_cm3": 5.14, "volume_Å3_per_atom": 34.74, "magnetic_order": "none", "formation_energy_with_spin_orbit_eV_per_atom": -0.683, "band_gap_with_spin_orbit_eV": 1.93, "least_direct_gap_with_spin_orbit_eV": 1.94, "dimensions_of_bonding": 2, "is_polar": false, "nearest_neighbours_Å": {"In–Br": 2.55, "In–Te": 2.79}, "neighbours": {"In": "1 Br at 2.55 Å and 3 Te (1 at 2.79, 1 at 2.83 and 1 at 2.85 Å) [InBrTe₃ tetrahedron, angles 98 to 129°]", "Te": "3 In (1 at 2.79, 1 at 2.83 and 1 at 2.85 Å)", "Br": "1 In at 2.55 Å"}, "shortest_distances_of_other_pairs_Å": {"In–In": 3.73}, "lowest_mixture_of_other_formulas": [{"formula": "In2Te3", "space_group": "Cc", "share_of_atoms": 0.556, "formation_energy_eV_per_atom": -0.42, "structure_is_from": "our own calculations"}, {"formula": "InBr3", "space_group": "C2/m", "share_of_atoms": 0.444, "formation_energy_eV_per_atom": -1.007, "structure_is_from": "the Materials Project"}], "energy_above_that_mixture_meV_per_atom": -6}, "measured": ["Measured at an unlisted temperature: a = 7.350 Å, b = 7.577 Å, c = 8.343 Å and β = 117.61° (Kniep and Wilms, Materials Research Bulletin 15, 763, 1980; COD 1524712). The relaxed volume is 1.2% larger. In the measured cell, the relaxed fractional coordinates put every atom within 0.03 Å of its measured place.", "Measured: volume 34.31 Å³/atom (diffraction)."], "notes_on_the_results": {"notes": ["Through its 3 Te and 1 Br, In shares an edge with 1 In, and corners with 4 In (In–Te–In 98 to 101°).", "The strongest bonds, judged by their lengths, form layers, and the shortest contact between those is Br–Br at 3.87 Å.", "Another structure of this formula, in space group P2_1/c too, lies 1 meV per atom below the crystal, which counts as a tie, and its volume is about 5% smaller.", "No moments survive from a start with parallel spins.", "The band gap is direct, at a point near k = (0, 0.04, 0). Here k is in the reciprocal axes of the conventional cell."]}, "run_times": {"relaxation_and_ground_state": ["r²SCAN+rVV10 single point, 2 runs (12 atoms): 10 s (16 k-points) and 20 s (3×3×3 k-mesh, spin-polarised) on 4 vCPUs (AMD EPYC).", "r²SCAN+rVV10 relaxation, 2 runs (12 atoms): 12 s (96 k-points, 2 steps) and 17 s (3×3×3 k-mesh, 10 steps) on 16 vCPUs (AMD EPYC).", "r²SCAN+rVV10 single point with band energies (12 atoms, 3×3×3 k-mesh, bands at 75 k-points): 12 s on 16 vCPUs (AMD EPYC).", "r²SCAN+rVV10 single point with band energies, 4 runs (12 atoms, 3×3×3 k-mesh): from 9 s to 15 s (both of those: bands at 8 k-points) on 4 vCPUs (AMD EPYC), summing to 49 s.", "r²SCAN+rVV10+SOC single point with band energies, 2 runs (12 atoms, 16 k-points): 14 s (bands at 14 k-points) and 22 s (with a search for the band edges over many further k-points) on 16 vCPUs (AMD EPYC).", "Together these used 26 vCPU-minutes."]}}